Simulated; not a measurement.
{"material": "amorphous Al₄₃Ge₄₂Si₁₀Ga₅ oxide", "nominal_atomic_percent": {"Al": 15.58, "Ga": 1.81, "Ge": 15.22, "O": 63.77, "Si": 3.62}, "how_its_cells_were_made": "The learned potential PET-MAD-S 1.6 cooled 6 melts of about 101 atoms (starting temperature 3300 to 3800 K) at 72 to 84 K/ps, with its pressure corrected to DFT's, to 45% of their starting temperature, and then to 300 K in a few ps. VASP, in r²SCAN+rVV10 without spin, then relaxed each glass's atoms and volume at 0 K. Springs kept the hot anions from pairing. So fast a quench leaves more disorder than a real glass has, and the composition may really crystallise or unmix.", "cell": "Number 3 of 6. One cell's values scatter about the glass's.", "atoms_in_the_cell": {"Al": 16, "Ga": 2, "Ge": 15, "O": 65, "Si": 4}, "structure": {"method": "A learned potential's quench, last relaxed in r²SCAN+rVV10 by our DFT code.", "cubic_cell_side_angstrom": 10.594, "positions_angstrom": {"Al": [[4.42, 3.17, 6.75], [6.66, 1.61, 5.45], [5.97, 2.15, 8.74], [10.33, 7.87, 1.73], [1.19, 1.14, 3.79], [9.01, 6.51, 9.74], [6.01, 6.86, 10.02], [4.64, 5.11, 4.68], [3.39, 0.69, 10.33], [7.26, 4.67, 1.13], [9.08, 0.64, 4.85], [5.15, 7.82, 3.13], [2.76, 0.6, 7.41], [0.15, 1.07, 9.78], [2.48, 7.16, 6.25], [9.1, 3.72, 5.24]], "Ga": [[2.33, 9.75, 2.18], [1.05, 2.95, 7.66]], "Ge": [[8.61, 3.52, 9.07], [0.69, 4.04, 2.78], [4.21, 5.17, 1.52], [2.34, 7.02, 3.38], [3.95, 10.09, 4.66], [7.58, 6.11, 3.96], [7.36, 9.13, 0.81], [0.11, 10.25, 6.79], [0.51, 8.41, 9.29], [1.78, 3.59, 10.51], [4.77, 2.52, 3.67], [10.14, 7.73, 4.86], [3.54, 8.45, 8.86], [6.01, 1.59, 1.09], [6.99, 8.92, 5.56]], "O": [[9.68, 1.25, 0.57], [5.71, 1.82, 6.99], [0.47, 3.93, 1.01], [5.7, 5.5, 0.59], [6.96, 0.2, 1.41], [3.41, 10.32, 8.79], [7.14, 8.79, 7.29], [4.87, 8.11, 9.89], [4.55, 1.74, 2.1], [1.71, 4.13, 8.89], [3.41, 10.05, 0.85], [0.96, 8.85, 7.49], [9.81, 6.61, 6.13], [5.33, 4.83, 6.35], [3.73, 7.81, 7.27], [0.44, 9.95, 10.04], [1.55, 5.98, 7.08], [9.32, 8.07, 8.66], [1.44, 8.11, 2.17], [9.82, 5.49, 8.5], [6.31, 8.34, 1.97], [9.02, 0.9, 3.16], [7.96, 7.77, 4.66], [2.11, 7.75, 9.61], [1.9, 1.76, 10.3], [8.45, 2.13, 5.62], [0.28, 0.92, 5.34], [7.91, 5.67, 2.34], [3.33, 4.14, 0.49], [1.01, 0.92, 7.82], [7.94, 5.02, 5.22], [6.82, 3.06, 1.37], [6.43, 6.19, 8.48], [5.03, 0.89, 4.63], [1.39, 7.77, 4.86], [3.89, 3.38, 5.04], [10.37, 7.22, 0.1], [2.95, 2.34, 7.29], [3.84, 6.76, 2.17], [9.85, 3.92, 3.68], [8.35, 4.82, 10.31], [7.61, 7.39, 10.58], [7.45, 10.57, 5.23], [9.79, 9.4, 5.38], [7.7, 4.06, 7.62], [10.12, 2.59, 8.9], [4.58, 4.32, 2.99], [3.0, 10.13, 6.1], [1.66, 2.7, 3.26], [5.21, 3.75, 8.46], [9.86, 7.16, 3.25], [5.03, 1.46, 10.11], [9.13, 9.3, 1.53], [9.19, 10.5, 7.73], [5.4, 8.83, 4.84], [5.8, 6.36, 4.0], [10.52, 4.01, 6.48], [6.38, 2.88, 4.26], [0.62, 0.08, 2.41], [3.33, 6.33, 4.84], [7.51, 2.21, 9.46], [2.7, 0.32, 3.65], [7.51, 9.79, 9.7], [1.64, 5.49, 2.87], [3.56, 8.69, 3.47]], "Si": [[6.25, 4.83, 7.7], [9.66, 0.31, 1.83], [8.26, 9.31, 8.36], [0.02, 5.59, 7.09]]}}, "density": {"method": "The volume that VASP's r²SCAN+rVV10 gave after the learned potential's quench.", "known_error": "It was 4% from the measured density (root mean square) in 45 oxide glasses and dense films.", "g_per_cm3": 3.93}, "thermal_conductivity": {"method": "Calculated by the harmonic theory of Allen and Feldman, in r²SCAN+rVV10 without spin, by our plane-wave PAW DFT code. That relaxed the cell's atoms again at its volume, to 0.003 eV/Å, and found its force constants by perturbation theory, at 500 eV and Γ. They were interpolated to 4×4×4 wavevectors, with the long-ranged forces of the Born charges. A mode's diffusivity sums its couplings to the others by the heat flux, and we gave that sum's delta function a Gaussian's standard deviation of 1.3 meV, which is four spacings of the lower half of the modes. The modes have Bose–Einstein statistics, and the structure is frozen at every temperature. Anharmonicity, the long free paths of sound waves, any electrons' heat and a film's interfaces are left out.", "known_error": "It usually reads low, and it failed its check on films. For about 55 bulk oxide glasses at room temperature, it gave a median 0.8 of the measured value, and 0.65 to 1.1 for eight in ten. About a quarter of those were measured as diffusivities, which we multiplied by our own heat capacities. For 19 oxide and nitride films the median was 0.8 too, but that range was 0.5 to 1.6, and it predicted the changes between one laboratory's films no better than assuming none. In–Zn and In–Ga–Zn oxides read 0.45 to 0.75, and no oxide of Hf or Zr could be checked. Other temperatures are nearly unchecked, and the cold values can be much lower still, as Si₃N₄'s was at 100 K.", "at_300_k_w_per_m_k": 0.965, "along_x_y_and_z_at_300_k_w_per_m_k": [0.912, 0.95, 1.03], "by_temperature_w_per_m_k": {"100 K": 0.473, "150 K": 0.667, "200 K": 0.801, "250 K": 0.896, "300 K": 0.965, "400 K": 1.05, "500 K": 1.11, "600 K": 1.14}}, "dielectric_response": {"method": "Perturbation theory in r²SCAN+rVV10 by our DFT code, on a shifted 2×2×2 mesh, with the ions' part from the harmonic modes at Γ. One soft mode can dominate that part in a cell.", "known_error": "These weren't themselves checked against measurements. In 356 oxide cells both constants were a median 2% above those of a method in VASP, whose static constant erred by about 25% against measured oxides. That one was 1.6 to 1.8 times too high for five of nine films with much La or Zr, and only 0.4 to 0.6 of the four highest measured constants, those of Nb₂O₅, SrTa₂O₆, LaLuO₃ and a bismuth borate.", "electronic_dielectric_constant": 3.01, "static_dielectric_constant": 8.51, "mean_born_charges_e": {"Al": 2.86, "Ga": 2.97, "Ge": 3.54, "O": -1.81, "Si": 3.24}}, "run_times": ["r²SCAN+rVV10 relaxation, perturbation theory with a field and Allen–Feldman sums in our DFT code (102 atoms): 484 s on 16 vCPUs (AMD EPYC)."]}